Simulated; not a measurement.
{"formula": "CaIrZnSi2", "space_group": "I-4m2", "property": "relaxed structure and formation energy", "method": {"name": "r²SCAN", "program": "dft", "known_error": "On alloys and other crystals with few anions or none in our tests, it missed measured formation enthalpies by 0.05 eV per atom and volumes by 1.5% on average. Its competing phases and elements may have used any of our builds. Put on one zero, their energies agreed within 0.13 meV per atom in nine of ten, but about one magnetic run in fifty ended in another state."}, "notes": ["A learned potential took the relaxation's first steps, and DFT finished it. No distortion of lower symmetry was looked for, except any that an order of spins or orbitals brings, so the crystal may be unstable against one.", "The values with spin–orbit coupling rest on a further run, with no atom moved. All the others leave it out.", "The hull is built from a list of measured and predicted phases of these elements, in the same method. Most of those were relaxed by a learned potential and then loosely by DFT, which in a few left the potential's cell as it was.", "In our tests the cohesive energies of 22 transition metals missed by 0.4 eV per atom on average, and a compound carries its elements' errors in proportion.", "The states at the Fermi level are averaged over about 0.1 eV.", "The formation energy is relative to fcc Ca, fcc Ir, hcp Zn and diamond Si.", "Our list of phases has no other structure of this formula, so none was compared."], "values": {"formation_energy_eV_per_atom": -0.604, "energy_above_hull_meV_per_atom": 90, "cohesive_energy_eV_per_atom": 4.61, "band_gap_eV": 0.0, "states_at_fermi_level_per_eV_per_atom": 0.49, "unenhanced_sommerfeld_coefficient_mJ_per_K2_per_mol_of_atoms": 1.14, "density_g_per_cm3": 6.98, "volume_Å3_per_atom": 16.85, "magnetic_order": "none", "formation_energy_with_spin_orbit_eV_per_atom": -0.6, "band_gap_with_spin_orbit_eV": 0.0, "states_at_fermi_level_with_spin_orbit_per_eV_per_atom": 0.46, "dimensions_of_bonding": 3, "is_polar": false, "nearest_neighbours_Å": {"Si–Si": 2.4, "Ir–Si": 2.44, "Zn–Si": 2.44, "Ca–Si": 3.11}, "neighbours": {"Ca": "8 Si at 3.11 Å, 4 Ir at 3.26 Å and 4 Zn at 3.26 Å", "Ir": "4 Si at 2.44 Å, 4 Zn at 2.87 Å and 4 Ca at 3.26 Å", "Zn": "4 Si at 2.44 Å, 4 Ir at 2.87 Å and 4 Ca at 3.26 Å", "Si": "1 Si at 2.40 Å, 2 Ir at 2.44 Å, 2 Zn at 2.44 Å and 4 Ca at 3.11 Å"}, "lowest_mixture_of_other_formulas": [{"formula": "Ca2Ir3Si5", "space_group": "C2/c", "share_of_atoms": 0.667, "formation_energy_eV_per_atom": -0.862, "structure_is_from": "Alexandria"}, {"formula": "Ca4Zn51", "space_group": "R-3", "share_of_atoms": 0.124, "formation_energy_eV_per_atom": -0.196, "structure_is_from": "the Materials Project"}, {"formula": "CaZnSi", "space_group": "P6_3/mmc", "share_of_atoms": 0.119, "formation_energy_eV_per_atom": -0.53, "structure_is_from": "the Materials Project"}, {"formula": "Ca2Zn5Si3", "space_group": "P4mm", "share_of_atoms": 0.09, "formation_energy_eV_per_atom": -0.361, "structure_is_by_analogy": true}], "energy_above_that_mixture_meV_per_atom": 90}, "structure": {"cell": {"a": 4.06, "c": 10.222}, "sites": [["Ca", "2a", 0, 0, 0], ["Ir", "2c", 0, 0.5, 0.25], ["Zn", "2d", 0, 0.5, 0.75], ["Si", "4e", 0, 0, 0.3824]], "relaxed_in": "r²SCAN", "before_relaxation": {"source": "a calculated one from the Open Quantum Materials Database", "space_group": "I-4m2", "cell": {"a": 4.084, "c": 10.269}, "sites": [["Ca", "2a", 0, 0, 0], ["Ir", "2c", 0, 0.5, 0.25], ["Zn", "2d", 0, 0.5, 0.75], ["Si", "4e", 0, 0, 0.3831]]}}, "notes_on_the_results": {"notes": ["No lower state came from starting with parallel or opposed spins."]}, "run_times": {"relaxation_and_ground_state": ["The learned potential PET-MAD, first guess at the structure, which DFT may not use (5 atoms): 11 s on 4 vCPUs (Intel Xeon).", "r²SCAN single point, 10 runs: from 8 s (5 atoms, 400 k-points, light settings) to 21 s (10 atoms, 200 k-points, spin-polarised, light settings) on 4 vCPUs (Intel Xeon), summing to 2.1 min.", "r²SCAN single point (10 atoms, 288 k-points, spin-polarised, light settings): 14 s on 16 vCPUs (AMD EPYC).", "r²SCAN relaxation (5 atoms, 512 k-points, 6 steps): 21 s on 4 vCPUs (Intel Xeon).", "r²SCAN single point with band energies (5 atoms, 512 k-points, bands at 284 k-points): 22 s on 4 vCPUs (Intel Xeon).", "r²SCAN single point with density of states (5 atoms, 243 k-points, 1,944-point k-mesh for the density of states): 14 s on 4 vCPUs (Intel Xeon).", "r²SCAN+SOC single point with density of states (5 atoms, 243 k-points, 1,944-point k-mesh for the density of states): 8 s on 16 vCPUs (AMD EPYC).", "Together these used 19 vCPU-minutes."]}}